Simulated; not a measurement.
{"series": "β-Hydride elimination from NEtMe in MH2(NEtMe), in the gas", "what_changes": "the central atom, M", "about": "These values are gathered from the members' own records, and the series may have further members that aren't given here. A pair of members is compared in the methods that have both. The methods disagree on it if two put it in opposite orders, each by more than any stated margin, and it's otherwise too close to tell if one is within that margin. Signs are counted likewise. A percentage is null where the mean size is within the margin. Agreement between methods doesn't show that they're right.", "quantities": [{"quantity": "the reaction's enthalpy at 298 K, in kJ/mol", "methods_and_checks": ["Single points, in Gaussian bases, on PBE0-D3(BJ) structures, with shared vibrational and spin–orbit terms. CCSD(T) is in a triple-zeta basis, with MP2's correction to quadruple zeta. A member may never have been made. The check that follows covers only the members that are marked as within it. On 16 measured enthalpies of reductive elimination (of H2, CH4, SiH4 or a halogen, mostly from groups 13 and 14), ωB97M-V is off by a mean of 11 kJ/mol (3.7%), and passes the marks that were set beforehand."], "members": [{"member": "BH2(NEtMe)", "ωB97M-V": 238.7, "PBE0-D3(BJ)": 249.6, "r²SCAN-D4": 241.0, "ωB97M(2)": 240.2, "CCSD(T)": 235.5}, {"member": "AlH2(NEtMe)", "ωB97M-V": 169.9, "PBE0-D3(BJ)": 176.8, "r²SCAN-D4": 173.3, "ωB97M(2)": 170.5, "CCSD(T)": 169.9}, {"member": "GaH2(NEtMe)", "ωB97M-V": 123.0, "PBE0-D3(BJ)": 132.6, "r²SCAN-D4": 128.9, "ωB97M(2)": 129.8, "CCSD(T)": 130.8}, {"member": "InH2(NEtMe)", "ωB97M-V": 89.5, "PBE0-D3(BJ)": 98.4, "r²SCAN-D4": 95.6, "ωB97M(2)": 96.4, "CCSD(T)": 96.3}, {"member": "PH2(NEtMe)", "ωB97M-V": 59.7, "PBE0-D3(BJ)": 66.1, "r²SCAN-D4": 54.9, "ωB97M(2)": 59.6, "CCSD(T)": 55.5}, {"member": "AsH2(NEtMe)", "ωB97M-V": 39.9, "PBE0-D3(BJ)": 46.9, "r²SCAN-D4": 37.0, "ωB97M(2)": 42.8, "CCSD(T)": 38.7}, {"member": "SbH2(NEtMe)", "ωB97M-V": 51.0, "PBE0-D3(BJ)": 57.6, "r²SCAN-D4": 49.9, "ωB97M(2)": 54.4, "CCSD(T)": 52.1}, {"member": "BiH2(NEtMe)", "ωB97M-V": 43.3, "PBE0-D3(BJ)": 51.4, "r²SCAN-D4": 46.2, "ωB97M(2)": 49.3, "CCSD(T)": 47.7}], "agreement": {"margin": 4.0, "all methods": {"on_each_member's_sign": {"agree": 8, "disagree": 0}, "on_each_pair's_order": {"agree": 25, "disagree": 0, "too_close_to_tell": 3}}, "PBE0-D3(BJ) against ωB97M-V": {"on_each_member's_sign": {"agree": 8, "disagree": 0}, "on_each_pair's_order": {"agree": 27, "disagree": 0, "too_close_to_tell": 1}, "mean_difference": 8.05, "mean_absolute_difference_as_percent_of_the_mean_size": 7.9, "mean_absolute_difference_in_changes_between_members_as_percent_of_their_mean_size": 2.4}, "r²SCAN-D4 against ωB97M-V": {"on_each_member's_sign": {"agree": 8, "disagree": 0}, "on_each_pair's_order": {"agree": 26, "disagree": 0, "too_close_to_tell": 2}, "mean_difference": 1.48, "mean_absolute_difference_as_percent_of_the_mean_size": 3.6, "mean_absolute_difference_in_changes_between_members_as_percent_of_their_mean_size": 5.9}, "ωB97M(2) against ωB97M-V": {"on_each_member's_sign": {"agree": 8, "disagree": 0}, "on_each_pair's_order": {"agree": 27, "disagree": 0, "too_close_to_tell": 1}, "mean_difference": 3.5, "mean_absolute_difference_as_percent_of_the_mean_size": 3.5, "mean_absolute_difference_in_changes_between_members_as_percent_of_their_mean_size": 4.1}, "CCSD(T) against ωB97M-V": {"on_each_member's_sign": {"agree": 8, "disagree": 0}, "on_each_pair's_order": {"agree": 26, "disagree": 0, "too_close_to_tell": 2}, "mean_difference": 1.44, "mean_absolute_difference_as_percent_of_the_mean_size": 3.5, "mean_absolute_difference_in_changes_between_members_as_percent_of_their_mean_size": 6.7}}}, {"quantity": "the saddle point's enthalpy over the separate reactants at 298 K, in kJ/mol", "methods_and_checks": ["Single points, in Gaussian bases, on PBE0-D3(BJ) structures, with shared vibrational and spin–orbit terms. CCSD(T) is in a triple-zeta basis, with MP2's correction to quadruple zeta. A member may never have been made. The check that follows covers only the members that are marked as within it. A check on 9 measured activation energies (of β-hydride elimination from alkyls of B, Al and Ga, and of the decay of SiH4, Si2H6 and GeH4) missed its marks, as only 5 gave a saddle in PBE0. With ωB97M-V added for such saddles, 9 of the same cases give one, and ωB97M-V is off by a mean of 10 kJ/mol (6.3%), and most on Si2H6, whose saddle lies under its products. Its changes between like molecules are 83% off, and too few are clear for a verdict."], "members": [{"member": "BH2(NEtMe)", "note": "In enthalpy the saddle lies below the separate products, so parting those takes more than this barrier.", "ωB97M-V": 206.4, "PBE0-D3(BJ)": 204.6, "r²SCAN-D4": 195.6, "ωB97M(2)": 210.6, "CCSD(T)": 212.2}, {"member": "AlH2(NEtMe)", "note": "In enthalpy the saddle lies below the separate products, so parting those takes more than this barrier.", "ωB97M-V": 140.9, "PBE0-D3(BJ)": 134.3, "r²SCAN-D4": 123.0, "ωB97M(2)": 145.7, "CCSD(T)": 145.9}, {"member": "GaH2(NEtMe)", "ωB97M-V": 144.1, "PBE0-D3(BJ)": 140.1, "r²SCAN-D4": 128.1, "ωB97M(2)": 147.3, "CCSD(T)": 146.4}, {"member": "InH2(NEtMe)", "ωB97M-V": 128.1, "PBE0-D3(BJ)": 125.7, "r²SCAN-D4": 114.0, "ωB97M(2)": 130.7, "CCSD(T)": 130.0}, {"member": "PH2(NEtMe)", "ωB97M-V": 335.6, "PBE0-D3(BJ)": 319.6, "r²SCAN-D4": 305.6, "ωB97M(2)": 338.9, "CCSD(T)": 334.8}, {"member": "AsH2(NEtMe)", "note": "PBE0-D3(BJ) gave no saddle here that could be followed down to both sides, so for this barrier the structures and vibrations of the saddle and the reactants are ωB97M-V's.", "ωB97M-V": 272.1, "PBE0-D3(BJ)": 248.2, "r²SCAN-D4": 228.8, "ωB97M(2)": 268.9, "CCSD(T)": 250.0}, {"member": "SbH2(NEtMe)", "ωB97M-V": 261.0, "PBE0-D3(BJ)": 250.3, "r²SCAN-D4": 238.8, "ωB97M(2)": 266.2, "CCSD(T)": 263.3}, {"member": "BiH2(NEtMe)", "ωB97M-V": 245.0, "PBE0-D3(BJ)": 235.3, "r²SCAN-D4": 227.7, "ωB97M(2)": 250.1, "CCSD(T)": 249.7}], "agreement": {"margin": 4.0, "all methods": {"on_each_member's_sign": {"agree": 8, "disagree": 0}, "on_each_pair's_order": {"agree": 25, "disagree": 1, "too_close_to_tell": 2}}, "PBE0-D3(BJ) against ωB97M-V": {"on_each_member's_sign": {"agree": 8, "disagree": 0}, "on_each_pair's_order": {"agree": 26, "disagree": 0, "too_close_to_tell": 2}, "mean_difference": -9.39, "mean_absolute_difference_as_percent_of_the_mean_size": 4.3, "mean_absolute_difference_in_changes_between_members_as_percent_of_their_mean_size": 9.8}, "r²SCAN-D4 against ωB97M-V": {"on_each_member's_sign": {"agree": 8, "disagree": 0}, "on_each_pair's_order": {"agree": 25, "disagree": 1, "too_close_to_tell": 2}, "mean_difference": -21.5, "mean_absolute_difference_as_percent_of_the_mean_size": 9.9, "mean_absolute_difference_in_changes_between_members_as_percent_of_their_mean_size": 13.1}, "ωB97M(2) against ωB97M-V": {"on_each_member's_sign": {"agree": 8, "disagree": 0}, "on_each_pair's_order": {"agree": 26, "disagree": 0, "too_close_to_tell": 2}, "mean_difference": 3.15, "mean_absolute_difference_as_percent_of_the_mean_size": 1.8, "mean_absolute_difference_in_changes_between_members_as_percent_of_their_mean_size": 3.1}, "CCSD(T) against ωB97M-V": {"on_each_member's_sign": {"agree": 8, "disagree": 0}, "on_each_pair's_order": {"agree": 25, "disagree": 1, "too_close_to_tell": 2}, "mean_difference": -0.113, "mean_absolute_difference_as_percent_of_the_mean_size": 2.6, "mean_absolute_difference_in_changes_between_members_as_percent_of_their_mean_size": 9.3}}}]}